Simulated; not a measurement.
{"formula": "SrIn2P2", "space_group": "R-3m", "property": "Seebeck coefficient against doping and temperature", "of": {"carriers": "holes"}, "method": {"name": "Boltzmann equation at a constant relaxation time, on HSE06's bands with spin–orbit coupling, as our own script fitted them to its levels and r²SCAN's", "program": "The DFT code and BoltzTraP2 26.3.1", "known_error": "In our tests on 16 doped crystals with gaps under 1 eV in r²SCAN, it missed 66 measured coefficients by 20 μV/K in the median, and nine in ten by under 70. Our checks add no k-points between the lines that a note describes, so a value can occasionally be off by several times what they show, above all where many bands cross near an edge, as in a supercell."}, "notes": ["Each mass is that of one parabolic band with as many holes and the same conductivity or Seebeck coefficient.", "The values without an axis are for grains of all orientations side by side.", "While one sign of carrier conducts, the coefficient depends on how the relaxation time changes with energy, and not on its length. The second set of values has scattering in proportion to the density of states, which in doped crystals missed measurements by more, nearly always falling short, and sometimes had the wrong sign.", "The highest power factor is sought among the dopings of 10¹⁷ to 10²¹ per cm³ that give the coefficient the carriers' own sign, and leave the Fermi level within 0.5 eV of the gap.", "Doping only moves the Fermi level in the static crystal's bands, which is crude at 10²¹ per cm³. Phonon drag and polarons are left out, and whether the crystal can be so doped or so heated isn't calculated."], "caution": "Some of these results are doubtful; see the notes after them.", "structure": {"cell": {"a": 4.111, "c": 26.749}, "sites": [["Sr", "3a", 0, 0, 0], ["In", "6c", 0, 0, 0.4481], ["P", "6c", 0, 0, 0.2609]], "relaxed_in": "r²SCAN+rVV10", "starting_structure": "a calculated one from the Alexandria database"}, "values": {"net_doping_per_cm3": [1e+18, 1e+19, 1e+20, 1e+21], "seebeck_coefficient_microvolt_per_K": {"300 K": [332, 152, 44, null], "600 K": [426, 235, 87, null], "900 K": [482, 290, 124, null]}, "seebeck_coefficient_with_scattering_by_density_of_states_microvolt_per_K": {"300 K": [282, 107, 18, null], "600 K": [369, 180, 41, null], "900 K": [415, 228, 67, null]}, "seebeck_coefficient_by_axis_microvolt_per_K": {"a": {"300 K": [343, 162, 52, null], "600 K": [442, 251, 100, null], "900 K": [497, 309, 141, null]}, "c": {"300 K": [329, 149, 41, null], "600 K": [421, 230, 81, null], "900 K": [477, 284, 117, null]}}, "conductivity_over_relaxation_time_1e18_per_ohm_m_s": {"300 K": [0.14, 1.4, 10, null], "600 K": [0.13, 1.2, 9.9, null], "900 K": [0.11, 1.1, 9.3, null]}, "conductivity_over_relaxation_time_by_axis_1e18_per_ohm_m_s": {"a": {"300 K": [0.047, 0.46, 4.3, null], "600 K": [0.045, 0.45, 4.2, null], "900 K": [0.044, 0.43, 4.1, null]}, "c": {"300 K": [0.34, 3.2, 22, null], "600 K": [0.29, 2.8, 21, null], "900 K": [0.25, 2.4, 20, null]}}, "undoped_seebeck_coefficient_microvolt_per_K": {"600 K": -181, "900 K": -76}, "undoped_seebeck_coefficient_with_scattering_by_density_of_states_microvolt_per_K": {"600 K": -631, "900 K": -345}, "undoped_seebeck_coefficient_by_axis_microvolt_per_K": {"a": {"600 K": -576, "900 K": -427}, "c": {"600 K": 181, "900 K": 261}}, "undoped_conductivity_over_relaxation_time_1e18_per_ohm_m_s": {"600 K": 0.00022, "900 K": 0.009}, "undoped_conductivity_over_relaxation_time_by_axis_1e18_per_ohm_m_s": {"a": {"600 K": 0.00016, "900 K": 0.0066}, "c": {"600 K": 0.00034, "900 K": 0.014}}, "undoped_carriers_of_each_sign_per_cm3": {"600 K": 670000000000000.0, "900 K": 3.7e+16}, "fermi_level_below_the_valence_band_top_eV": {"300 K": [-0.03, 0.04, 0.23, null], "600 K": [-0.13, 0.0, 0.21, null], "900 K": [-0.25, -0.06, 0.19, null]}, "conductivity_mass_in_electron_masses": {"300 K": [0.19, 0.21, 0.27, null], "600 K": [0.22, 0.23, 0.29, null], "900 K": [0.25, 0.26, 0.3, null]}, "seebeck_mass_in_electron_masses": {"300 K": [0.28, 0.29, 0.32, null], "600 K": [0.3, 0.3, 0.33, null], "900 K": [0.31, 0.31, 0.34, null]}, "highest_power_factor_over_relaxation_time_1e10_W_per_m_K2_s": {"300 K": 3.2, "600 K": 8.3, "900 K": 15}, "doping_at_that_power_factor_per_cm3": {"300 K": 1e+19, "600 K": 4e+19, "900 K": 8e+19}, "seebeck_coefficient_at_that_power_factor_microvolt_per_K": {"300 K": 139, "600 K": 139, "900 K": 140}, "gap_of_these_bands_eV": 0.95}, "ground_state": {"method": "r²SCAN+rVV10", "program": "dft", "energy_above_hull_meV_per_atom": 0, "magnetic_order": "none"}, "notes_on_the_results": {"notes": ["The bands are r²SCAN's, corrected by a fit to HSE06's own levels at 58 k-points. Near the edges the fit misses a point that is left out of it by about 2 meV, on average.", "The bands have a gap of 0.95 eV, against a gap of 0.72 eV in r²SCAN with spin–orbit coupling.", "Within 0.3 eV of their top, the valence bands have maxima at the zone-boundary point k = (0, 0, 1.5) (one valley). Here k is in the reciprocal axes of the conventional cell. Valleys with a barrier of under 15 meV between them count as one. Where two bands cross, the interpolation can make the crossing look like a valley.", "The sums count the calculated bands' states within 1.2 eV of the band edges, with BoltzTraP2's limit on the Fermi function's argument (fd._FD_XMAX) set to 60. For the second set, our script finds the mean squared velocity at each energy in bins of 0.005 meV, on up to eight randomly shifted k-meshes.", "BoltzTraP2 interpolated the bands from 736 k-points that symmetry leaves distinct, and misses further points near the edges by about 1 meV. The crystal's lattice planes lie up to 8.9 Å apart, so each k-point near a band edge was put on a line of 16 across the zone, at right angles to those planes. As a check, the sums were repeated with lines of half as many, and with a Fourier series that is smoother from one line to the next, each time with other random shifts. That changes the given tables of Seebeck coefficients and conductivities by 2% or less, with a coefficient's size taken as at least 86 μV/K and at most 500.", "The undoped values hang on the gap, and the coefficient above all on the assumption that electrons and holes have the same relaxation time. At 600 and 900 K they hold only for a perfect crystal, since a real one's defects can outnumber so few carriers. At 300 K so few carriers cross the gap that they aren't given.", "A null Seebeck coefficient at one doping is where the Fermi level would lie over 0.5 eV beyond the gap, which wasn't calculated.", "The remaining notes are on the crystal's structure and ground state.", "At its size, the gap in r²SCAN+rVV10 is typically 20 to 40% too narrow, by our tests, and can be under half the real one."]}, "run_times": {"this_property": ["r²SCAN single point, 2 runs (5 atoms): 5 s (100 k-points) and 7 s (392 k-points) on 4 vCPUs (AMD EPYC).", "r²SCAN single point with band energies, 2 runs (5 atoms, 242 k-points): 6 s (bands at 3 k-points) and 11 s (bands at 104 k-points) on 4 vCPUs (AMD EPYC).", "r²SCAN+SOC single point with band energies, 3 runs (5 atoms, 196 k-points): from 7 s (bands at 48 k-points) to 16 s (bands at 91 k-points) on 16 vCPUs (Intel Xeon), summing to 35 s.", "r²SCAN+SOC single point with band energies, 3 runs (5 atoms, 196 k-points): from 11 s (bands at 4 k-points) to 12 s (bands at 10 k-points) on 4 vCPUs (Intel Xeon), summing to 35 s.", "Gaussian-process model of a hybrid's correction to the bands, 3 runs: 1 s each on 4 vCPUs (AMD EPYC), summing to 3 s.", "HSE06+SOC single point with band energies, 2 runs (5 atoms, 50 k-points, light settings): 71 s (bands at 20 k-points) and 2.0 min (bands at 28 k-points) on 16 vCPUs (Intel Xeon).", "r²SCAN+SOC single point with band energies, 3 runs (5 atoms, 196 k-points, bands at 200 k-points): 67 to 71 s each on 16 vCPUs (Intel Xeon), summing to 3.5 min.", "BoltzTraP2, band interpolation and Boltzmann transport, 3 runs (5 atoms, 5 bands): from 35 s to 64 s (both of those: 736 irreducible k-points) on 4 vCPUs (AMD EPYC), summing to 2.2 min.", "BoltzTraP2, band interpolation and search for valleys (5 atoms, 5 bands, 142 irreducible k-points): 14 s on 4 vCPUs (AMD EPYC).", "Together these used 2.2 vCPU-hours."]}}